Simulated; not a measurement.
{"formula": "Rb3SbSe4", "space_group": "I-43m", "property": "band gap", "method": {"name": "HSE06, without phonons or spin–orbit coupling, but for the values that name the coupling", "program": "dft", "known_error": "In our tests on 150 semiconductors to which it gave 1 to 4 eV, HSE06 missed the measured gap by 0.3 eV on average, and was up to about 1 eV too narrow in ionic ones."}, "notes": ["The change that spin–orbit coupling makes to the gap is from HSE06 made self-consistent with it."], "caution": "The crystal's structure or ground state is in some doubt; see the notes after the results.", "values": {"band_gap_eV": 2.57, "gap_type": "direct", "valence_top_at": "H", "conduction_bottom_at": "H", "least_direct_gap_eV": 2.57, "band_gap_with_spin_orbit_eV": 2.52, "least_direct_gap_with_spin_orbit_eV": 2.52}, "structure": {"cell": {"a": 8.22}, "sites": [["Rb", "6b", 0, 0.5, 0.5], ["Sb", "2a", 0, 0, 0], ["Se", "8c", 0.1761, 0.1761, 0.1761]], "relaxed_in": "r²SCAN+rVV10", "starting_structure": "a calculated one from the Alexandria database"}, "ground_state": {"method": "r²SCAN+rVV10", "program": "dft", "energy_above_hull_meV_per_atom": 11, "band_gap_eV": 1.91, "band_gap_with_spin_orbit_eV": 1.86, "magnetic_order": "none"}, "notes_on_the_results": {"notes": ["The remaining notes are on the crystal's structure and ground state.", "The crystal lies 11 meV per atom above another structure of this formula, one from the Materials Project in space group Pnma."]}, "run_times": {"this_property": ["HSE06 single point (8 atoms, 32 k-points): 11 s on 16 vCPUs (Intel Xeon).", "HSE06 single point with band energies (8 atoms, 3×3×3 k-mesh, bands at 1 k-point): 11 s on 16 vCPUs (Intel Xeon).", "HSE06+SOC single point with band energies (8 atoms, 3×3×3 k-mesh, bands at 1 k-point): 1.8 min on 16 vCPUs (Intel Xeon).", "Together these used 34 vCPU-minutes."]}}